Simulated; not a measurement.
{"formula": "Hf4NbGa3", "space_group": "I4/mcm", "property": "relaxed structure and formation energy", "method": {"name": "r²SCAN", "program": "dft", "known_error": "On alloys and other crystals with few anions or none in our tests, it missed measured formation enthalpies by 0.05 eV per atom and volumes by 1.5% on average. Its competing phases and elements may have used any of our builds. Put on one zero, their energies agreed within 0.13 meV per atom in nine of ten, but about one magnetic run in fifty ended in another state."}, "notes": ["A learned potential took the relaxation's first steps, and DFT finished it. No distortion of lower symmetry was looked for, except any that an order of spins or orbitals brings, so the crystal may be unstable against one.", "The values with spin–orbit coupling rest on a further run, with no atom moved and the spins started along c. All the others leave it out.", "The hull is built from a list of measured and predicted phases of these elements, in the same method. Most of those were relaxed by a learned potential and then loosely by DFT, which in a few left the potential's cell as it was.", "In our tests the cohesive energies of 22 transition metals missed by 0.4 eV per atom on average, and a compound carries its elements' errors in proportion.", "The states at the Fermi level are averaged over about 0.1 eV.", "A label such as Ga1 counts that element's sites, in the structure's order.", "The formation energy is relative to hcp Hf, bcc Nb and α-Ga.", "Our list of phases has no other structure of this formula, so none was compared."], "caution": "Some of these results are doubtful; see the notes after them.", "structure": {"cell": {"a": 10.624, "c": 5.296}, "sites": [["Hf", "16k", 0.079, 0.2202, 0], ["Nb", "4b", 0, 0.5, 0.25], ["Ga", "4a", 0, 0, 0.25], ["Ga", "8h", 0.1611, 0.6611, 0]], "relaxed_in": "r²SCAN", "before_relaxation": {"source": "a guess, made by putting other elements into another crystal's structure, and relaxing or resizing it with learned potentials", "space_group": "I4/mcm", "cell": {"a": 10.638, "c": 5.28}, "sites": [["Hf", "16k", 0.0781, 0.2208, 0], ["Nb", "4b", 0, 0.5, 0.25], ["Ga", "4a", 0, 0, 0.25], ["Ga", "8h", 0.1615, 0.6615, 0]]}}, "values": {"formation_energy_eV_per_atom": -0.5, "energy_above_hull_meV_per_atom": 25, "cohesive_energy_eV_per_atom": 5.55, "band_gap_eV": 0.0, "states_at_fermi_level_per_eV_per_atom": 0.7, "unenhanced_sommerfeld_coefficient_mJ_per_K2_per_mol_of_atoms": 1.65, "density_g_per_cm3": 11.29, "volume_Å3_per_atom": 18.68, "magnetic_order": "ferrimagnetic", "kind_of_order_is_decided_in_this_method": false, "net_moment_μB_per_formula_unit": 1.45, "formation_energy_with_spin_orbit_eV_per_atom": -0.502, "band_gap_with_spin_orbit_eV": 0.0, "states_at_fermi_level_with_spin_orbit_per_eV_per_atom": 0.7, "dimensions_of_bonding": 3, "is_polar": false, "nearest_neighbours_Å": {"Ga–Ga": 2.65, "Nb–Nb": 2.65, "Nb–Ga": 2.76, "Hf–Ga": 2.82}, "neighbours": {"Hf": "6 Ga at 2.82 to 3.06 Å, 7 Hf at 3.02 to 3.52 Å and 2 Nb at 3.36 Å", "Nb": "2 Nb at 2.65 Å, 4 Ga at 2.76 Å and 8 Hf at 3.36 Å", "Ga1": "2 Ga at 2.65 Å and 8 Hf at 2.82 Å", "Ga2": "2 Nb at 2.76 Å and 8 Hf (2 at 2.83, 2 at 2.84 and 4 at 3.06 Å)"}, "lowest_mixture_of_other_formulas": [{"formula": "Hf5Ga3", "space_group": "P6_3/mcm", "share_of_atoms": 0.5, "formation_energy_eV_per_atom": -0.513, "structure_is_from": "the Materials Project"}, {"formula": "Hf3Nb2Ga3", "space_group": "P6_3/mcm", "share_of_atoms": 0.5, "formation_energy_eV_per_atom": -0.536, "structure_is_from": "the Materials Project"}], "energy_above_that_mixture_meV_per_atom": 25}, "notes_on_the_results": {"notes": ["The relaxed crystal is itself among the listed phases, one built by analogy with a form of Zr₄NbGa₃.", "The magnetic order is undecided, since the lowest states are too close to rank with confidence. DFT often gives a metal weak moments that the real one lacks, so this one's may not be real."]}, "run_times": {"relaxation_and_ground_state": ["The learned potential PET-MAD, first guess at the structure, which DFT may not use (16 atoms): 12 s on 4 vCPUs (AMD EPYC).", "r²SCAN single point, 2 runs (16 atoms): 32 s (160 k-points, light settings) and 43 s (45 k-points, spin-polarised) on 4 vCPUs (Intel Xeon).", "r²SCAN single point, 33 runs (spin-polarised): from 14 s to 3.1 min (both of those: 16 atoms, 160 k-points, light settings) on 16 vCPUs, summing to 31 min.", "r²SCAN relaxation, 2 runs (spin-polarised, 4 steps): 42 s (16 atoms, 160 k-points) and 54 s (32 atoms, 72 k-points) on 16 vCPUs (Intel Xeon).", "r²SCAN single point with band energies (16 atoms, 320 k-points, bands at 129 k-points, spin-polarised): 84 s on 16 vCPUs (Intel Xeon).", "r²SCAN single point with density of states (16 atoms, 81 k-points, 648-point k-mesh for the density of states, spin-polarised): 36 s on 16 vCPUs (Intel Xeon).", "r²SCAN+SOC single point with density of states (16 atoms, 81 k-points, 648-point k-mesh for the density of states): 2.2 min on 16 vCPUs (Intel Xeon).", "Together these used 9.9 vCPU-hours."]}}